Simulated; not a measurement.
{"formula": "K2CaCl6", "space_group": "C2/m", "property": "refractive index and optical absorption", "method": {"name": "r²SCAN+rVV10 by independent particles, moved to HSE06's gap, without excitons, local fields, phonons or spin–orbit coupling", "program": "dft", "known_error": "In our tests on 54 crystals with direct gaps over 1.2 eV, it missed the refractive index measured below the gap by 3% on average, while Abbe numbers were about a quarter too high, and absorption near the edge was often only half the measured."}, "notes": ["Local fields, which are strong in a molecule or a molecular ion, would lower the index most along its bonds, and can halve the birefringence.", "The onsets rest on HSE06's gap, which is too narrow in such halides, and leave out excitons, which lower a real edge and so take back part of that error. In our tests on five, that gap lay from 1.5 eV under the measured edge of absorption to 0.3 above it.", "The remaining notes are on the crystal's structure and ground state.", "The gap of a halide in r²SCAN+rVV10 is typically 25 to 35% too narrow, by our tests."], "structure": {"cell": {"a": 14.447, "b": 4.283, "c": 9.209, "beta": 115.95}, "sites": [["K", "4i", 0.2075, 0, 0.6845], ["Ca", "2a", 0, 0, 0], ["Cl", "4i", 0.1437, 0, 0.3088], ["Cl", "4i", 0.3863, 0, 0.0415], ["Cl", "4i", 0.4677, 0, 0.3734]], "relaxed_in": "r²SCAN+rVV10", "starting_structure": "a calculated one from the Alexandria database"}, "values": {"refractive_index_at_long_wavelengths": 1.74, "electronic_permittivity": 3.09, "refractive_index_at_589_nm": 1.8, "refractive_index_at_589_nm_by_polarisation": {"at 3° from a": 1.6, "along b": 1.6, "nearly perpendicular to the ab plane": 2.2}, "birefringence_at_long_wavelengths": 0.483, "birefringence_at_589_nm": 0.601, "abbe_number": 17, "onset_of_direct_absorption_at_1_per_μm_eV": 4.06, "onset_above_band_gap_eV": 0.02, "onset_of_direct_absorption_at_10_per_μm_eV": 4.09, "direct_absorption_at_589_nm_per_μm": 0, "efficiency_of_an_ideal_solar_cell_0.5_μm_thick_by_direct_absorption_percent": 0.0}, "ground_state": {"method": "r²SCAN+rVV10", "program": "dft", "energy_above_hull_meV_per_atom": 61, "magnetic_order": "none"}, "notes_on_the_results": {"notes": ["Every transition is moved up by 1.00 eV, which makes the least direct gap 4.06 eV, as in HSE06. That is also its band gap, to within 0.02 eV.", "The transition across r²SCAN+rVV10's least direct gap, at Γ, is forbidden or nearly so: its Kane energy 2|p|²/m is under 0.01 eV. The first transition at that point whose mean Kane energy is 1 eV or more lies 0.52 eV higher. But absorption is strong just above that gap, so the transition across the least direct gap doesn't describe the edge.", "Some polarisation reaches 1 per μm at 4.06 eV, and each has done so by 4.62 eV. But they don't all reach it at once until 7.05 eV.", "Up to 11 eV, the mean ε₂, smoothed by 0.1 eV, has 5 peaks, of which the lowest in energy and the most prominent are 7.2 at 4.2 eV, 2.8 at 4.8 eV, 2.5 at 8.3 eV and 4.2 at 9.3 eV.", "The mean indices, the absorption, its onsets and the efficiency are from n and k averaged over the three principal polarisations, whose permittivities are the eigenvalues of the complex tensor. The electronic permittivity is the mean of those eigenvalues in the static limit, and so needn't be the mean index squared.", "At photon energies where a polarisation has a negative ε₁ and an ε₂ under 0.05, it reflects light and hardly absorbs it, so its k counts as zero in the absorption, the onsets and the efficiency."]}, "run_times": {"this_property": ["HSE06 single point with band energies (9 atoms, 24 k-points, bands at 5 k-points): 14 s on 16 vCPUs (Intel Xeon).", "r²SCAN+rVV10 single point with independent-particle optics (9 atoms, 81 k-points, 86 bands, k·p interpolation between the k-points): 37 s on 4 vCPUs (Intel Xeon).", "r²SCAN+rVV10 single point with independent-particle optics (9 atoms, 81 k-points, 1 k-point for the optics, 25 empty bands): 25 s on 4 vCPUs (Intel Xeon).", "Together these used 7.9 vCPU-minutes."]}}